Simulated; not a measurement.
{"formula": "BaLa3Ru", "space_group": "Pmmm", "property": "optical response and colour of a metal", "method": {"name": "r²SCAN", "program": "dft", "known_error": "In our tests on 21 metals, its reflectance near 633 nm missed the measured one by 4 percentage points in the median, but by 19 to 28 in copper, TiN and AuAl₂, and in an earlier test by 38 in VN."}, "notes": ["The spectrum is that of independent particles, without local fields or spin–orbit coupling. The free electrons' damping isn't calculated, but taken as 0.1 eV. The transitions between bands are smeared by 0.1 eV, and their lifetimes, which would smooth peaks and dips, are left out.", "A reflectance is a flat surface's at normal incidence, and the colour is that of its mirror reflection in daylight. They and ε are means over polarisations. The film is free-standing and has that mean ε, and the sunlight is AM1.5G. The sphere is far smaller than the wavelength, and a value for a range is a mean over photon energy. The dip is the lowest clear local minimum from 390 to 750 nm, and its place is only rough.", "r²SCAN misplaces the f levels of La, so the transitions from or to them are unreliable.", "The lowest plasmon is taken as the first energy at which ε₁ rises through zero with an ε₂ under 2, or under 5 if that zero is sharp. The strongest peak of energy loss can lie far higher. Over 8 eV ε₁ often grazes zero, so the plasmon can be many eV wide, and another zero could have counted. Its energy hasn't been tested against measurement."], "structure": {"cell": {"a": 4.232, "b": 5.666, "c": 8.415}, "sites": [["Ba", "1a", 0, 0, 0], ["La", "1c", 0, 0, 0.5], ["La", "2t", 0.5, 0.5, 0.277], ["Ru", "1g", 0, 0.5, 0.5]], "relaxed_in": "r²SCAN", "starting_structure": "a calculated one from the Open Quantum Materials Database"}, "values": {"unscreened_plasma_energy_of_free_electrons_eV": 2.73, "least_unscreened_plasma_energy_over_polarisations_eV": 2.2, "polarisation_of_plasmon_and_onset": "along a", "lowest_plasmon_eV": 9.29, "interband_onset_eV": null, "reflectance_percent": {"450 nm": 51, "550 nm": 52, "633 nm": 53, "650 nm": 53}, "permittivity_at_633_nm": {"ε1": -1.6, "ε2": 17}, "dip_in_reflectance": {"wavelength_nm": 480, "reflectance_percent": 49}, "interband_ε2": {"0.5 eV": 46, "0.75 eV": 42, "1 eV": 33, "1.25 eV": 23, "1.5 eV": 19, "2 eV": 17, "3 eV": 12, "5 eV": 3.6}, "plasmonic_quality_−ε1/ε2_at_633_nm": 0.1, "colour_CIELAB": {"L*": 77, "a*": 1, "b*": 1, "C*": 2}, "sunlight_absorbed_by_an_opaque_piece_percent": 44, "daylight_through_a_10_nm_film_percent": 29, "width_of_hyperbolic_range_eV": 0.0, "absorption_of_a_small_sphere_in_water_um2_per_um3": {"400 to 700 nm": 19, "700 to 1350 nm": 6.6}, "mean_interband_ε2_from_800_to_2500_nm": 32}, "ground_state": {"method": "r²SCAN", "program": "dft", "energy_above_hull_meV_per_atom": 59, "magnetic_order": "none"}, "notes_on_the_results": {"notes": ["The free electrons' plasma energy is 2.73 eV (3.3 along a, 2.5 along b and 2.2 along c). The plasmon is given for light polarised along a, where the crystal conducts best. That polarisation's ε₁ first rises through zero at 1.72 eV, but with an ε₂ of 16 that is too damped to count as a plasmon. The lowest zero that is sharp, or has little loss, is the plasmon at 9.29 eV.", "Up to 8 eV, the mean ε₂ of the transitions between bands has a local peak of 3.3 at 6.2 eV. For light polarised along a, the ε₂ of the transitions between bands is already over 1 at 0.3 eV, the lowest energy that is looked at, so no onset is given. A clear window, in which it stays under 1 just above the plasmon, is looked for only where the plasmon lies under 5 eV.", "At 633 nm, by axis, ε is 0.23 + 17i along a, −5.4 + 19i along b and 0.32 + 16i along c. Depending on the polarisation, it reflects 51% along a, 59% along b and 50% along c, a contrast of 9 points.", "The absorption of a small sphere of it in water has no strong, clear peak between 0.5 and 5 eV, but rises to 146 μm² per μm³ by 5 eV. The sphere's plasmon needs ε₁ near −3.5 and a small ε₂.", "From 1.68 eV to 2.17 eV, ε₁ is negative for one polarisation and positive for another, and that is the widest of several such stretches. But to count as hyperbolic it has to be larger in size than ε₂ in both, and no such range is 0.05 eV wide. Within that stretch it comes nearest at 1.80 eV, where ε is 0.52 + 16i along a, −2.7 + 21i along b and 0.77 + 16i along c."]}, "run_times": {"this_property": ["r²SCAN single point with independent-particle optics (5 atoms, 288 k-points, 144-point k-mesh for the optics, 130 bands, k·p interpolation between the k-points): 96 s on 4 vCPUs (AMD EPYC)."]}}